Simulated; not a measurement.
{"formula": "V6Fe7", "space_group": "R-3m", "property": "magnetic moments under pressure", "method": {"name": "r²SCAN, from cells of slightly less and more volume with the shape and atoms relaxed, at 0 K", "program": "dft", "known_error": "In our tests of r²SCAN on three strongly magnetic metals, the net moment's fall with pressure was within 12% of the measured one in two of them, but three times too small in YFe₂, and in 29 crystals whose d ln m/d ln V was 1 or more, another meta-GGA found no magnetic order in half, and typically differed by a factor of two in the rest."}, "notes": ["The remaining notes are on the crystal's structure and ground state.", "r²SCAN puts the magnetic metals Cr, Fe and Co too low in energy beside many of their compounds, so one that has been made can seem unstable, most of all where that element is among its competing phases.", "r²SCAN can give a metal moments that are too large, or that the real one lacks, and can choose the wrong order.", "r²SCAN's large moments on V made several metals' volumes over 5% too large in our tests."], "structure": {"cell": {"a": 4.694, "c": 25.188}, "sites": [["V", "6c", 0, 0, 0.1675], ["V", "6c", 0, 0, 0.3516], ["V", "6c", 0, 0, 0.4557], ["Fe", "3a", 0, 0, 0], ["Fe", "18h", 0.1661, 0.8339, 0.7439]], "relaxed_in": "r²SCAN", "starting_structure": "a calculated one, made by putting other elements into a structure from the Materials Project or the Crystallography Open Database and relaxing it with the learned potential PET-OMat"}, "values": {"log_moment_slope_with_log_volume": 2.44, "hydrostatic_bulk_modulus_GPa": 155}, "ground_state": {"method": "r²SCAN", "program": "dft", "energy_above_hull_meV_per_atom": 126, "magnetic_order": "ferrimagnetic"}, "notes_on_the_results": {"notes": ["With 2% less and more volume (steps of 0.02 in ln V), and the shape and atoms relaxed, in the same magnetic order, the pressure changes by +3.31 and −2.88 GPa, which is a bulk modulus of 155 GPa. Each 1% of volume changes a by 0.33% and c by 0.34%.", "The integral of the spin density's size, which is 1.70 μB per atom, changes by −4.80% when squeezed and by +4.97% when stretched, so d ln m/d ln V is 2.44. The net moment changes by +0.032 and −0.008 μB per formula unit."]}, "run_times": {"this_property": ["r²SCAN relaxation in a fixed cell, 5 runs (13 atoms, 578 k-points, spin-polarised): from 22 s (3 steps) to 67 s (4 steps) on 16 vCPUs, summing to 2.8 min."]}}